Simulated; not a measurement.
{"series": "Single impacts of Ar at 50 eV on Mo(110), with half a layer of O in threefold hollows (2×1), at 55° from the normal", "what_changes": "the aim, and with it the azimuth", "about": "These values are gathered from the members' own records, and the series may have further members that aren't given here. A pair of members is compared in the methods that have both. The methods disagree on it if two put it in opposite orders, each by more than any stated margin, and it's otherwise too close to tell if one is within that margin. Signs are counted likewise. A percentage is null where the mean size is within the margin. Agreement between methods doesn't show that they're right.", "quantities": [{"quantity": "the share of its energy that the projectile takes away, in %", "methods_and_checks": ["Each value is from one trajectory of a neutral atom into a slab at rest, by Born–Oppenheimer dynamics in VASP in the functional that is named. It hasn't been checked against measurements. The periodic cells are small, which can change what leaves and the damage. Such cells were tested against much larger ones with Ar, on a learned potential. Where either cell lost an atom off its top, both lost as many in about 70%. The counts of broken bonds differed by 28% of their mean. Bonds are judged by distance."], "members": [{"member": "point 1 of an evenly scattered sequence", "note": "In r²SCAN: The Ar is reflected, and keeps 25.85 eV (51.7% of its energy). Nothing else leaves within 439 fs. Once relaxed, atoms of the slab that have moved by over 1 Å: 3 O (the deepest began 1.1 Å above the host's top). The furthest move is 3.04 Å. Bonds between its remaining atoms that are broken: 4 Mo–O. New ones: 4 Mo–O (1.99 to 2.07 Å).", "r²SCAN": 51.7}, {"member": "point 2 of an evenly scattered sequence", "note": "In r²SCAN: The Ar is reflected, and keeps 24.72 eV (49.4% of its energy). Nothing else leaves within 374 fs. Once relaxed, atoms of the slab that have moved by over 1 Å: 3 O (the deepest began 1.1 Å above the host's top). The furthest move is 5.27 Å. Bonds between its remaining atoms that are broken: 7 Mo–O. New ones: 5 Mo–O (1.71 to 2.06 Å).", "r²SCAN": 49.4}]}, {"quantity": "the projectile's greatest depth beneath the host's highest atom, in Å", "methods_and_checks": ["Each value is from one trajectory of a neutral atom into a slab at rest, by Born–Oppenheimer dynamics in VASP in the functional that is named. It hasn't been checked against measurements."], "members": [{"member": "point 1 of an evenly scattered sequence", "r²SCAN": -1.5}, {"member": "point 2 of an evenly scattered sequence", "r²SCAN": -1.69}]}, {"quantity": "the greatest kinetic energy of any of the slab's atoms, in eV", "methods_and_checks": ["Each value is from one trajectory of a neutral atom into a slab at rest, by Born–Oppenheimer dynamics in VASP in the functional that is named. It hasn't been checked against measurements."], "members": [{"member": "point 1 of an evenly scattered sequence", "r²SCAN": 6.02}, {"member": "point 2 of an evenly scattered sequence", "r²SCAN": 4.82}]}, {"quantity": "the potential energy at the step with the greatest force on the projectile, in eV", "methods_and_checks": ["Single points in VASP on structures from one r²SCAN trajectory for each member, counted from the slab at rest and the projectile far away. All the methods share those structures, and what an impact leaves is partly chance, so their agreement doesn't make a jump between members a trend. No such energy has been checked against a measurement."], "members": [{"member": "point 1 of an evenly scattered sequence", "r²SCAN": 15.86, "r²SCAN+rVV10": 15.64, "PBEsol": 14.64, "RPBE": 16.3}, {"member": "point 2 of an evenly scattered sequence", "r²SCAN": 11.85, "r²SCAN+rVV10": 11.61, "PBEsol": 10.83, "RPBE": 12.79}], "agreement": {"margin": 0.2, "all methods": {"on_each_member's_sign": {"agree": 2, "disagree": 0}, "on_each_pair's_order": {"agree": 1, "disagree": 0}}, "r²SCAN+rVV10 against r²SCAN": {"on_each_member's_sign": {"agree": 2, "disagree": 0}, "on_each_pair's_order": {"agree": 1, "disagree": 0}, "mean_difference": -0.23, "mean_absolute_difference_as_percent_of_the_mean_size": 1.7, "mean_absolute_difference_in_changes_between_members_as_percent_of_their_mean_size": 0.5}, "PBEsol against r²SCAN": {"on_each_member's_sign": {"agree": 2, "disagree": 0}, "on_each_pair's_order": {"agree": 1, "disagree": 0}, "mean_difference": -1.12, "mean_absolute_difference_as_percent_of_the_mean_size": 8.1, "mean_absolute_difference_in_changes_between_members_as_percent_of_their_mean_size": 5.0}, "RPBE against r²SCAN": {"on_each_member's_sign": {"agree": 2, "disagree": 0}, "on_each_pair's_order": {"agree": 1, "disagree": 0}, "mean_difference": 0.69, "mean_absolute_difference_as_percent_of_the_mean_size": 5.0, "mean_absolute_difference_in_changes_between_members_as_percent_of_their_mean_size": 12.5}}}, {"quantity": "the lasting energy of the relaxed slab and of all that left it, in eV", "methods_and_checks": ["Single points in VASP on structures from one r²SCAN trajectory for each member, counted from the slab at rest and the projectile far away. All the methods share those structures, and what an impact leaves is partly chance, so their agreement doesn't make a jump between members a trend. No such energy has been checked against a measurement. The periodic cells are small, which can change what leaves and the damage. Such cells were tested against much larger ones with Ar, on a learned potential. Where either cell lost an atom off its top, both lost as many in about 70%. The counts of broken bonds differed by 28% of their mean. Bonds are judged by distance."], "members": [{"member": "point 1 of an evenly scattered sequence", "note": "One k-point couples the damage to its periodic images, so each method's value includes +0.21 eV, by which a shifted 2×2 mesh changes r²SCAN's on the same structures.", "r²SCAN": 0.88, "r²SCAN+rVV10": 0.89, "PBEsol": 0.74, "RPBE": 0.82}, {"member": "point 2 of an evenly scattered sequence", "note": "One k-point couples the damage to its periodic images, so each method's value includes +0.22 eV, by which a shifted 2×2 mesh changes r²SCAN's on the same structures.", "r²SCAN": 2.31, "r²SCAN+rVV10": 2.35, "PBEsol": 2.2, "RPBE": 1.9}], "agreement": {"margin": 0.3, "all methods": {"on_each_member's_sign": {"agree": 2, "disagree": 0}, "on_each_pair's_order": {"agree": 1, "disagree": 0}}, "r²SCAN+rVV10 against r²SCAN": {"on_each_member's_sign": {"agree": 2, "disagree": 0}, "on_each_pair's_order": {"agree": 1, "disagree": 0}, "mean_difference": 0.025, "mean_absolute_difference_as_percent_of_the_mean_size": 1.6, "mean_absolute_difference_in_changes_between_members_as_percent_of_their_mean_size": 2.1}, "PBEsol against r²SCAN": {"on_each_member's_sign": {"agree": 2, "disagree": 0}, "on_each_pair's_order": {"agree": 1, "disagree": 0}, "mean_difference": -0.125, "mean_absolute_difference_as_percent_of_the_mean_size": 7.8, "mean_absolute_difference_in_changes_between_members_as_percent_of_their_mean_size": 2.1}, "RPBE against r²SCAN": {"on_each_member's_sign": {"agree": 2, "disagree": 0}, "on_each_pair's_order": {"agree": 1, "disagree": 0}, "mean_difference": -0.235, "mean_absolute_difference_as_percent_of_the_mean_size": 14.7, "mean_absolute_difference_in_changes_between_members_as_percent_of_their_mean_size": 24.5}}}]}